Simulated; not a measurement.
{"formula": "TiSnO3", "space_group": "P2_1/m", "property": "Seebeck coefficient against doping and temperature", "of": {"carriers": "holes"}, "method": {"name": "Boltzmann equation at a constant relaxation time, on HSE06's bands with spin–orbit coupling, as our own script fitted them to its levels and r²SCAN's", "program": "The DFT code and BoltzTraP2 26.3.1", "known_error": "In our only tests with gaps over 1 eV in r²SCAN, on three oxides and TiCoSb, whose gaps reach 2.2 eV, it fell short of all 14 measured coefficients, typically by a third."}, "notes": ["BoltzTraP2 interpolated the bands from 404 k-points that symmetry leaves distinct, and misses further points near the edges by about 1 meV.", "Each mass is that of one parabolic band with as many holes and the same conductivity or Seebeck coefficient.", "The values without an axis are for grains of all orientations side by side. In so low a symmetry the axes are the conductivity's principal ones, which are found anew at each doping and temperature.", "While one sign of carrier conducts, the coefficient depends on how the relaxation time changes with energy, and not on its length. The second set of values has scattering in proportion to the density of states, which in doped crystals missed measurements by more, nearly always falling short, and sometimes had the wrong sign.", "The highest power factor is sought among the dopings of 10¹⁷ to 10²¹ per cm³ that give the coefficient the carriers' own sign, and leave the Fermi level within 0.5 eV of the gap.", "Doping only moves the Fermi level in the static crystal's bands, which is crude at 10²¹ per cm³. Phonon drag and polarons are left out, and whether the crystal can be so doped or so heated isn't calculated.", "The remaining notes are on the crystal's structure and ground state.", "The gap in r²SCAN+rVV10 is typically 20 to 30% too narrow, by our tests."], "values": {"net_doping_per_cm3": [1e+18, 1e+19, 1e+20, 1e+21], "seebeck_coefficient_microvolt_per_K": {"300 K": [577, 379, 188, 51], "600 K": [659, 461, 266, 99], "900 K": [710, 512, 316, 136]}, "seebeck_coefficient_with_scattering_by_density_of_states_microvolt_per_K": {"300 K": [540, 342, 154, 21], "600 K": [615, 416, 221, 51], "900 K": [658, 460, 263, 81]}, "seebeck_coefficient_by_axis_microvolt_per_K": {"best conducting": {"300 K": [574, 376, 185, 50], "600 K": [656, 458, 263, 96], "900 K": [706, 508, 312, 132]}, "second": {"300 K": [575, 377, 185, 44], "600 K": [651, 453, 257, 83], "900 K": [695, 496, 299, 113]}, "third": {"300 K": [616, 418, 222, 73], "600 K": [707, 509, 312, 142], "900 K": [770, 571, 374, 192]}}, "conductivity_over_relaxation_time_1e18_per_ohm_m_s": {"300 K": [0.025, 0.25, 2.4, 20], "600 K": [0.022, 0.22, 2.2, 19], "900 K": [0.02, 0.2, 2.0, 17]}, "conductivity_over_relaxation_time_by_axis_1e18_per_ohm_m_s": {"best conducting": {"300 K": [0.054, 0.54, 5.3, 42], "600 K": [0.048, 0.48, 4.7, 39], "900 K": [0.042, 0.42, 4.1, 35]}, "second": {"300 K": [0.016, 0.15, 1.5, 12], "600 K": [0.014, 0.14, 1.3, 10], "900 K": [0.011, 0.11, 1.1, 9.0]}, "third": {"300 K": [0.004, 0.041, 0.44, 6.1], "600 K": [0.0051, 0.052, 0.53, 6.3], "900 K": [0.0059, 0.059, 0.6, 6.6]}}, "fermi_level_below_the_valence_band_top_eV": {"300 K": [-0.11, -0.05, 0.02, 0.17], "600 K": [-0.28, -0.16, -0.03, 0.16], "900 K": [-0.47, -0.29, -0.1, 0.13]}, "conductivity_mass_in_electron_masses": {"300 K": [1.1, 1.1, 1.2, 1.4], "600 K": [1.3, 1.3, 1.3, 1.5], "900 K": [1.4, 1.4, 1.4, 1.7]}, "seebeck_mass_in_electron_masses": {"300 K": [1.9, 1.9, 1.9, 1.7], "600 K": [1.8, 1.8, 1.8, 1.8], "900 K": [1.8, 1.8, 1.8, 1.8]}, "highest_power_factor_over_relaxation_time_1e10_W_per_m_K2_s": {"300 K": 8.8, "600 K": 21, "900 K": 32}, "doping_at_that_power_factor_per_cm3": {"300 K": 2e+20, "600 K": 4e+20, "900 K": 7e+20}, "seebeck_coefficient_at_that_power_factor_microvolt_per_K": {"300 K": 152, "600 K": 155, "900 K": 160}, "gap_of_these_bands_eV": 3.08}, "structure": {"cell": {"a": 6.151, "b": 3.658, "c": 6.702, "beta": 111.4}, "sites": [["Ti", "2e", 0.0178, 0.25, 0.1936], ["Sn", "2e", 0.4196, 0.25, 0.7225], ["O", "2e", 0.0532, 0.25, 0.902], ["O", "2e", 0.3091, 0.25, 0.3865], ["O", "2e", 0.8059, 0.25, 0.3269]], "relaxed_in": "r²SCAN+rVV10", "starting_structure": "a calculated one from the Alexandria database"}, "ground_state": {"method": "r²SCAN+rVV10", "program": "dft", "energy_above_hull_meV_per_atom": 68, "magnetic_order": "none"}, "notes_on_the_results": {"notes": ["The bands are r²SCAN's, corrected by a fit to HSE06's own levels at 45 k-points. Near the edges the fit misses a point that is left out of it by about 6 meV, on average.", "The bands have a gap of 3.08 eV, against a gap of 2.22 eV in r²SCAN with spin–orbit coupling.", "Within 0.3 eV of their top, the valence bands have maxima at the zone-boundary point k = (0.5, 0, 0) (one valley). Here k is in the reciprocal axes of the conventional cell. Valleys with a barrier of under 15 meV between them count as one.", "The remaining notes are on the crystal's structure and ground state.", "Another structure of this formula, one from the Materials Project in space group R-3, lies 41 meV per atom below the crystal."]}, "run_times": {"this_property": ["r²SCAN single point, 2 runs (10 atoms): 5 s (80 k-points) and 7 s (270 k-points) on 4 vCPUs (AMD EPYC).", "r²SCAN single point with band energies, 2 runs (10 atoms, 80 k-points): 5 s (bands at 19 k-points) and 9 s (bands at 138 k-points) on 4 vCPUs (AMD EPYC).", "r²SCAN+SOC single point with band energies, 7 runs (10 atoms, 80 k-points): from 8 s (bands at 15 k-points) to 20 s (bands at 126 k-points) on 16 vCPUs (AMD EPYC), summing to 96 s.", "Gaussian-process model of a hybrid's correction to the bands, 3 runs: 2 s each on 4 vCPUs (Intel Xeon), summing to 6 s.", "HSE06+SOC single point with band energies, 2 runs (10 atoms, 45 k-points, light settings): 62 s (bands at 18 k-points) and 68 s (bands at 12 k-points) on 16 vCPUs (AMD EPYC).", "BoltzTraP2, band interpolation and Boltzmann transport (10 atoms, 8 bands, 404 irreducible k-points): 8 s on 4 vCPUs (Intel Xeon).", "BoltzTraP2, band interpolation and search for valleys (10 atoms, 8 bands, 404 irreducible k-points): 5 s on 4 vCPUs (Intel Xeon).", "Together these used 63 vCPU-minutes."]}}